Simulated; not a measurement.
{"formula": "Rb2NaBiBr6", "space_group": "P2_1/c", "property": "relaxed structure and formation energy", "method": {"name": "r²SCAN+rVV10", "program": "dft"}, "notes": ["A learned potential took the relaxation's first steps, and DFT finished it. No distortion of lower symmetry was looked for, except any that an order of spins or orbitals brings, so the crystal may be unstable against one.", "The values with spin–orbit coupling rest on a further run, with no atom moved. All the others leave it out. In our tests on four compounds of Pb, formation energies lay 0.12 eV per atom below measured enthalpies on average without the coupling, and 0.03 below with it.", "The hull is built from a list of measured and predicted phases of these elements, in the same method. Most of those were relaxed by a learned potential and then loosely by DFT, which in a few left the potential's cell as it was.", "Without spin–orbit coupling, which lowers free atoms of Tl, Pb, Bi and Po, the cohesive energy is too high.", "A label such as Br1 counts that element's sites, in the structure's order.", "The formation energy is relative to bcc Rb, bcc Na, rhombohedral Bi and solid Br₂.", "Without spin–orbit coupling, the gap in r²SCAN+rVV10 of a compound of Pb, Bi or Po can be far wider than the real one, as it is in PbTe and Bi₂Te₃.", "With spin–orbit coupling a gap in r²SCAN+rVV10 is usually too narrow, so it needn't be nearer the real one than the gap without."], "caution": "Some of these results are doubtful; see the notes after them.", "structure": {"cell": {"a": 7.598, "b": 8.121, "c": 13.428, "beta": 123.96}, "sites": [["Rb", "4e", 0.2207, 0.0811, 0.7501], ["Na", "2a", 0, 0, 0], ["Bi", "2d", 0.5, 0, 0.5], ["Br", "4e", 0.145, 0.19, 0.4554], ["Br", "4e", 0.2726, 0.6986, 0.4579], ["Br", "4e", 0.3408, 0.012, 0.251]], "relaxed_in": "r²SCAN+rVV10", "before_relaxation": {"source": "a calculated one from the Alexandria database", "space_group": "P2_1/c", "cell": {"a": 7.941, "b": 8.273, "c": 13.85, "beta": 124.82}, "sites": [["Rb", "4e", 0.2283, 0.0702, 0.7496], ["Na", "2a", 0, 0, 0], ["Bi", "2d", 0.5, 0, 0.5], ["Br", "4e", 0.1589, 0.1953, 0.4537], ["Br", "4e", 0.2631, 0.7088, 0.4546], ["Br", "4e", 0.3454, 0.019, 0.2545]]}}, "values": {"formation_energy_eV_per_atom": -1.524, "energy_above_hull_meV_per_atom": 7, "cohesive_energy_eV_per_atom": 2.95, "band_gap_eV": 3.66, "gap_is_direct": false, "least_direct_gap_eV": 3.81, "density_g_per_cm3": 4.26, "volume_Å3_per_atom": 34.36, "magnetic_order": "none", "formation_energy_with_spin_orbit_eV_per_atom": -1.484, "band_gap_with_spin_orbit_eV": 2.78, "least_direct_gap_with_spin_orbit_eV": 2.78, "dimensions_of_bonding": 3, "is_polar": false, "nearest_neighbours_Å": {"Bi–Br": 2.85, "Na–Br": 2.89, "Rb–Br": 3.41}, "neighbours": {"Rb": "8 Br at 3.41 to 3.77 Å [1 more Br at 4.32 Å]", "Na": "6 Br (2 at 2.89, 2 at 2.92 and 2 at 2.94 Å) [NaBr₆ octahedron]", "Bi": "6 Br (2 at 2.85, 2 at 2.86 and 2 at 2.87 Å) [BiBr₆ octahedron]", "Br1": "1 Bi at 2.87 Å, 1 Na at 2.94 Å and 3 Rb (1 at 3.41, 1 at 3.63 and 1 at 3.77 Å)", "Br2": "1 Bi at 2.86 Å, 1 Na at 2.92 Å and 3 Rb (1 at 3.45, 1 at 3.65 and 1 at 3.77 Å)", "Br3": "1 Bi at 2.85 Å, 1 Na at 2.89 Å and 2 Rb at 3.42 and 3.43 Å"}, "lowest_mixture_of_other_formulas": [{"formula": "Rb2BiBr5", "space_group": "Pnma", "share_of_atoms": 0.8, "formation_energy_eV_per_atom": -1.464, "structure_is_by_analogy": true}, {"formula": "NaBr", "space_group": "Fm-3m", "share_of_atoms": 0.2, "formation_energy_eV_per_atom": -1.8, "structure_is_from": "the Materials Project"}], "energy_above_that_mixture_meV_per_atom": 7}, "notes_on_the_results": {"notes": ["Through its 6 Br, Na shares corners with 6 Bi. Through its 6 Br, Bi shares corners with 6 Na. That count leaves out Rb.", "Learned potentials relaxed some other structures of this formula and put them higher, and DFT didn't calculate them, so one may still be lower.", "No moments survive from a start with parallel spins.", "The band gap is indirect, from Γ to the zone-boundary point k = (0.5, 0, 0). The least direct gap lies at the zone-boundary point k = (0.5, 0, 0). Here k is in the reciprocal axes of the conventional cell."], "on_the_method": {"known_error": "On compounds with a large volume per atom in our tests, it missed measured formation enthalpies by 0.06 eV per atom and volumes by 1.7% on average. Its competing phases and elements may have used any of our builds. Put on one zero, their energies agreed within 0.13 meV per atom in nine of ten, but about one magnetic run in fifty ended in another state."}}, "run_times": {"relaxation_and_ground_state": ["The learned potential PET-MAD, first guess at the structure, which DFT may not use (20 atoms): 13 s on 4 vCPUs (AMD EPYC).", "r²SCAN+rVV10 single point, 2 runs (20 atoms): 8 s (18 k-points, spin-polarised) and 17 s (60 k-points) on 16 vCPUs.", "r²SCAN+rVV10 single point (20 atoms, 12 k-points): 22 s on 4 vCPUs (Intel Xeon).", "r²SCAN+rVV10 relaxation (20 atoms, 18 k-points, 6 steps): 13 s on 16 vCPUs (AMD EPYC).", "r²SCAN+rVV10 single point with band energies, 2 runs (20 atoms, 18 k-points): 6 s (bands at 21 k-points) and 10 s (bands at 47 k-points) on 16 vCPUs (AMD EPYC).", "r²SCAN+rVV10+SOC single point with band energies, 2 runs (20 atoms, 12 k-points): 12 s (bands at 13 k-points) and 24 s (with a search for the band edges over many further k-points) on 16 vCPUs (AMD EPYC).", "Together these used 26 vCPU-minutes."]}}